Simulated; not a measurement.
{"formula": "Nb9O21(PO4)", "space_group": "I-4", "property": "point defect", "of": {"defect": "interstitial Li"}, "method": {"name": "HSE06 supercell at one k-point, with the atoms held where r²SCAN left them after a search in PBEsol, and corrected for its size", "program": "VASP 6.6.1, with our DFT code for the band gap and the permittivities, and pydefect 0.10.1 for the correction"}, "notes": ["Only its likeliest places were calculated, so a lower one may have been missed. Only the nearest neighbours are listed, so longer bonds may be left out.", "In such a compound of Nb, HSE06's gap may be too wide as well as too narrow, and the levels' depths err with it.", "The remaining notes are on the crystal's structure and ground state.", "The gap in r²SCAN is typically 20 to 30% too narrow, by our tests."], "caution": "Some of these results are doubtful; see the notes after them.", "values": {"host_band_gap_eV": 3.69, "stable_charges": [1, 0], "further_charges_may_be_stable": true, "transition_levels": [{"charges": "+1/0", "above_valence_band_eV": null, "below_conduction_band_eV": null}]}, "structure": {"cell": {"a": 15.671, "c": 3.823}, "sites": [["Nb", "2a", 0, 0, 0], ["Nb", "8g", 0.1093, 0.2181, -0.0068], ["Nb", "8g", 0.1131, 0.6709, -0.0036], ["P", "2c", 0, 0.5, 0.25], ["O", "2b", 0, 0, 0.5], ["O", "8g", 0.0106, 0.7198, -0.0097], ["O", "8g", 0.0508, 0.4352, 0.469], ["O", "8g", 0.053, 0.116, -0.0023], ["O", "8g", 0.1128, 0.252, 0.4912], ["O", "8g", 0.1554, 0.3553, -0.0095], ["O", "8g", 0.1753, 0.7799, 0.0175]], "relaxed_in": "r²SCAN", "starting_structure": "a measured one from the Crystallography Open Database"}, "ground_state": {"method": "r²SCAN", "program": "our DFT code", "energy_above_hull_meV_per_atom": 0, "magnetic_order": "none"}, "notes_on_the_results": {"notes": ["By its imaginary polar vibration the perfect crystal would distort at 0 K, and these numbers are for the undistorted form.", "Charges from +1 to −1 were calculated, in a supercell of 105 atoms whose images lie 11.5 Å apart. There, at one mean-value k-point, away from Γ, VASP relaxed four defect structures with PBEsol, and then, with r²SCAN, the best at each charge that the defect held. A relaxation stops, often at its first step in the second functional, once it is predicted to gain under 4 meV more in the first or 8 meV in the second, and that gain is counted. One that runs out of steps may have up to 50 meV left. The size correction (after Kumagai and Oba) uses a static permittivity taken as 49 to over 200 by axis. In our DFT code's perturbation theory with r²SCAN a polar vibration is imaginary, at 150i cm⁻¹, so the crystal has no static permittivity of its own, and that vibration is taken as real and very soft.", "VASP then ran HSE06 on two of the defect's structures and on the perfect cell, with the atoms held. Those are the states that were stable in r²SCAN or might become so, and the hybrid hasn't tested any other charge. The valence-band top is the perfect cell's highest level, moved by r²SCAN's step from its k-point to the true top, and the gap of 3.7 eV is HSE06's by our DFT code.", "A carrier is widely spread in the hybrid. In so small a cell its exchange with itself and the size correction then make its level too deep, so that isn't settled.", "As the Fermi level rises through the gap, the defect's charge goes from +1 to 0. (+1/0) isn't settled, and came out 3.51 eV above the valence-band top and 0.17 eV below the conduction-band bottom. No negative state was found to be stable in the gap (but no starting structure put a second electron into the first one's distortion).", "Counting from the valence-band top, the study from r²SCAN's energies, in the same gap, has (+1/0) at 3.43 eV. That study's energy at a charge of 0 isn't plain r²SCAN's, whose self-interaction tends to spread a carrier. The trapped electron's energy is taken from its orbital, as calculated in the same structure without that carrier. Not all of that study's levels are settled.", "At a charge of +1, it has 3 O at 1.98 to 2.07 Å. At a charge of 0, with one unpaired electron and 40% of the atoms' spin on two Nb, it has 4 O at 1.99 to 2.41 Å.", "At a charge of 0 a carrier has a wide orbital, which in so small a cell gains up to 0.09 eV too much by exchange with itself, so it may be bound that much less.", "Another form of this crystal is 1 meV per atom lower, so this one may be unstable to a distortion that this supercell can't hold."], "on_the_method": {"known_error": "This sort of defect wasn't checked systematically, but donors' levels deeper than 0.1 eV were 0.3 eV from measured ones on average, and anion vacancies' 0.5 eV."}}, "run_times": {"this_property": ["Our DFT code, r²SCAN single point (35 atoms, 24 k-points): 21 s on 4 vCPUs (AMD EPYC).", "Our DFT code, HSE06 single point with band energies (35 atoms, 24 k-points, bands at 4 k-points): 5.2 min on 16 vCPUs (AMD EPYC).", "Our DFT code, r²SCAN single point with band energies (35 atoms, 40 k-points, bands at 4 k-points): 15 s on 16 vCPUs (AMD EPYC).", "Our DFT code, r²SCAN DFPT Γ-point phonons, permittivity and Born charges with their ground state (35 atoms, 40 k-points, further k-points of its own for the field's response): 3.6 min on 16 vCPUs (AMD EPYC).", "pydefect, finite-size charge corrections, 11 runs: 3 to 5 s each on 4 vCPUs (AMD EPYC), summing to 37 s.", "Its runs, timed or not, include those on the perfect crystal, and the semilocal search for the defect's structures."]}}